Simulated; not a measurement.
{"title": "Dissociative adsorption, on bare Co(0001): NH₃ dissociates at a bond to H", "sort": "dissociative adsorption", "process": "Steps of this sort occur in chemical vapour and atomic layer deposition. These molecules and this surface are one of many combinations that were calculated for comparison, and need not be a working process.", "equation": "NH₃ → NH₂* + H*", "notation": "A star marks what is bound to the surface.", "surface": "bare Co(0001)", "molecules": ["NH₃, ammonia"], "series": [{"series": "on several surfaces: NH₃ dissociates at a bond to H", "what_changes": "the surface", "here": "bare Co(0001)"}, {"series": "on bare Co(0001): HY dissociates at a bond to H", "what_changes": "the molecule HY", "here": "NH₃"}], "method": {"slab": "The slab was cut from the bulk crystal, with 4 atomic layers. The lowest 2 are held at the bulk's places. The cell has r²SCAN+rVV10's own lattice constants. For this record DFT relaxed all but the 32 held atoms of the slab's 64 (Co₆₄), in a periodic cell of 9.85 by 9.85 Å at 120° (0.84 nm²) that is 22.5 Å high.", "dft": "Plane-wave PAW DFT in our DFT code, with a cutoff of 510 eV (around which the plane waves fade out), a 3×3 mesh of k-points shifted from Γ by 0.5 and 0.5 of a step, Gaussian smearing of 0.2 eV and a dipole correction. Each gas is one molecule in a box, at the same cutoff. Structures were converged on r²SCAN+rVV10's own forces, to 0.03 eV/Å unless a doubt says otherwise, by our optimiser, in which a learned potential only chooses the next point. Each energy is then a single point with a search for lower electronic states, magnetic ones included. That search keeps the metal's magnetic order.", "search": "Paths were searched with the potential PET-OMat (PET-OMat-S 1.0, learned from PBE with spin), with D3(BJ) added. From 2 choices of reacting atoms it relaxed 204 poses with the bonds half made, tried to climb from 16 of them to saddles, and drove the bonds from 20 other starts, and found 33 paths, repeats included. The choices were of these sorts: over one Co atom; with the molecule's H brought to a Co atom bonded to nine Co, and its N to a Co atom bonded to nine Co. A second learned potential made 131 further searches for saddles and relaxed 200 poses of the adsorbed gas. The path that is given began as the second potential's proposal. 6 of the lowest paths were then tried in DFT. The record gives one that runs downhill from the gas if there is one, and otherwise the lowest, preferring those without side reactions. Each saddle has a negative curvature in DFT, and was followed down on both sides. A lower path, or another reaction altogether, may exist. Any barrier between the gas and the path's start wasn't searched for in DFT.", "zero_point_terms": "They are harmonic, from the vibrations of 6 atoms at and around the reacting bonds, with all the others held. Each is for r²SCAN+rVV10's own states, and needn't suit a method whose value is between others."}, "known_errors": ["This sort of step missed our check against measurements. Against 10 barriers from the gas to the dissociation of H₂, CH₄ and NH₃ on elemental metals, derived from experiments, r²SCAN+rVV10 was off by 0.34 eV on average (55% of their mean size), and too low in 9. Of 24 differences over 0.3 eV between those cases, r²SCAN+rVV10 had the right sign in 24, and was off by 0.26 eV (35%) on average. Most of the references are for a rigid face, where ours relaxes. That of H₂ on Ru is on the way in from the gas, where ours is a later saddle. No precursor was checked.", "In 97 random steps of this kind, searched with one potential, a second search with twice the tries found a path more than 0.1 eV lower, or one with no barrier, in 16, where barriers averaged 0.9 eV. Three slower ones hadn't ended, and neither search can find a mechanism that wasn't among its routes.", "On our structures, mostly of non-metals, VASP's single points repeated 133 of r²SCAN+rVV10's barriers to 0.008 eV on average (1% of their mean size), and 159 reaction energies to 0.012 eV (1%). A finer k-mesh moved such values by under 0.01 eV on average (under 1%), and by 0.17 eV at most.", "Energies are electronic ones, extrapolated to no smearing, with no zero-point, thermal or entropy terms and no spin–orbit coupling. They hold for this slab and coverage, and the slab's size wasn't varied for this case."], "reacting_bonds": {"site_and_mechanism": "with the molecule's H brought to a Co atom bonded to nine Co, and its N to a Co atom bonded to nine Co", "bonds_to_break": ["H66–N65"], "pairs_that_the_search_drew_together": ["H66–Co52", "N65–Co64"]}, "outcome": "One saddle was found on the path.", "values": [{"quantity": "barrier", "definition": "The energy of the saddle less that of the path's start.", "eV": {"r²SCAN+rVV10": 1.07, "rev-vdW-DF2": 1.17, "RPBE": 1.35}, "agreement": "The slab's 2 methods with dispersion span 0.10 eV, or 9% of r²SCAN+rVV10's value.", "zero_point_term_to_add_eV": {"r²SCAN+rVV10": -0.21}}, {"quantity": "saddle's energy from the gas", "definition": "The energy of the saddle less that of the reactants apart. It's negative where the saddle lies below the gas's level.", "eV": {"r²SCAN+rVV10": 0.1, "rev-vdW-DF2": 0.28, "RPBE": 0.93}, "zero_point_term_to_add_eV": {"r²SCAN+rVV10": -0.11}}, {"quantity": "reverse barrier", "definition": "The energy of the saddle less that of the path's end.", "eV": {"r²SCAN+rVV10": 1.04, "rev-vdW-DF2": 1.06, "RPBE": 1.01}, "agreement": "The slab's 2 methods with dispersion span 0.02 eV, or 2% of r²SCAN+rVV10's value.", "zero_point_term_to_add_eV": {"r²SCAN+rVV10": -0.05}}, {"quantity": "adsorption energy", "definition": "The energy of the path's start less that of the reactants apart. It's negative where the gas binds, before it reacts. Only places near the reacting sites were searched.", "eV": {"r²SCAN+rVV10": -0.97, "rev-vdW-DF2": -0.89, "RPBE": -0.42}, "zero_point_term_to_add_eV": {"r²SCAN+rVV10": 0.1}}, {"quantity": "reaction energy", "definition": "The energy of the path's end less that of the reactants apart. It's negative where the step releases energy. The product is the minimum in which this path ends, and may not be the lowest.", "eV": {"r²SCAN+rVV10": -0.94, "rev-vdW-DF2": -0.77, "RPBE": -0.08}, "zero_point_term_to_add_eV": {"r²SCAN+rVV10": -0.06}}, {"quantity": "reaction energy to the lowest product found", "definition": "The same equation's energy, to the lowest product of a separate search over sites and conformers, which a learned potential proposed and DFT relaxed. No path to that product was calculated. This case's series take this value. Its route or site, before it relaxed: over one Co atom. In it N65 is bonded to H68, H67, Co51 and Co52; H66 is bonded to Co49, Co64 and Co52.", "eV": {"r²SCAN+rVV10": -1.11, "rev-vdW-DF2": -0.83, "RPBE": -0.16}}], "rate_constants": {"about": "log₁₀ of rates in s⁻¹ over one saddle at one site, by harmonic transition-state theory. Each takes its method's energies, and r²SCAN+rVV10's quantum vibrations of the atoms that the zero-point terms cover, with those under 50 cm⁻¹ raised to that. The spread is that of the methods with dispersion. It isn't the whole error, since tunnelling, other paths, anharmonic motion and the other atoms' entropy are left out. None is given where a barrier is too low for the theory, or from a molecule that the method binds by under 3kT. They haven't been checked against measurements, and aren't rates of growth or etching.", "tables": [{"of": "From the gas over the saddle. It's for a free site and an ideal gas at 1 Torr, and holds while adsorbed molecules mostly desorb again. None is given where they would mostly fill the site.", "rates": [{"celsius": 200, "log10_per_second": {"r²SCAN+rVV10": 2.5, "rev-vdW-DF2": 0.6, "RPBE": -6.3}, "spread_in_decades": 1.9}, {"celsius": 300, "log10_per_second": {"r²SCAN+rVV10": 2.6, "rev-vdW-DF2": 1.0, "RPBE": -4.8}, "spread_in_decades": 1.6}, {"celsius": 400, "log10_per_second": {"r²SCAN+rVV10": 2.6, "rev-vdW-DF2": 1.2, "RPBE": -3.6}, "spread_in_decades": 1.4}]}, {"of": "From the path's start over the saddle. The molecule can desorb instead, so this doesn't rank gases by how readily they react.", "rates": [{"celsius": 100, "log10_per_second": {"r²SCAN+rVV10": 0.4, "rev-vdW-DF2": -0.9, "RPBE": -3.4}, "spread_in_decades": 1.3}, {"celsius": 200, "log10_per_second": {"r²SCAN+rVV10": 2.9, "rev-vdW-DF2": 1.8, "RPBE": -0.1}, "spread_in_decades": 1.1}, {"celsius": 300, "log10_per_second": {"r²SCAN+rVV10": 4.6, "rev-vdW-DF2": 3.7, "RPBE": 2.1}, "spread_in_decades": 0.9}, {"celsius": 400, "log10_per_second": {"r²SCAN+rVV10": 5.7, "rev-vdW-DF2": 5.0, "RPBE": 3.6}, "spread_in_decades": 0.7}]}, {"of": "Backwards from the path's end over the saddle.", "rates": [{"celsius": 100, "log10_per_second": {"r²SCAN+rVV10": -0.6, "rev-vdW-DF2": -0.8, "RPBE": -0.2}, "spread_in_decades": 0.2}, {"celsius": 200, "log10_per_second": {"r²SCAN+rVV10": 2.3, "rev-vdW-DF2": 2.2, "RPBE": 2.7}, "spread_in_decades": 0.1}, {"celsius": 300, "log10_per_second": {"r²SCAN+rVV10": 4.2, "rev-vdW-DF2": 4.1, "RPBE": 4.5}, "spread_in_decades": 0.1}, {"celsius": 400, "log10_per_second": {"r²SCAN+rVV10": 5.6, "rev-vdW-DF2": 5.5, "RPBE": 5.8}, "spread_in_decades": 0.1}]}]}, "states": {"about": "All of these are r²SCAN+rVV10's, unless a key names another method. An atom's number is its place in the cell, and a bonded neighbour is any atom within about 1.3 times the sum of the covalent radii, which at a saddle can be a mere contact. Energies count from the surface before the step, with any arriving gas far away. An imaginary wavenumber is from DFT's curvature along a direction that the optimiser's model gave, so its size is a lower limit. Stiff vibrations are the harmonic ones above 1300 cm⁻¹, of the atoms around the reacting bonds alone. Atoms' moments are Hirshfeld's. Where a molecule has no bound empty level, its LUMO is a state of its box. A d band's centre is taken from 10 eV below the Fermi level to 5 eV above. The dipole is the whole cell's, and is positive where its positive end is on top.", "in_order": [{"state": "the surface before the step", "is": "a minimum", "bonded_neighbours_Å": {"Co52": "9 Co at 2.39 to 2.46", "Co64": "9 Co at 2.39 to 2.46"}, "bader_charges_e": {"Co52": -0.02, "Co64": -0.02}, "moments_muB": {"cell": 114.57, "Co52": 1.8, "Co64": 1.8}, "work_function_eV": 5.11, "d_band_centres_from_the_fermi_level_eV": {"Co52": -1.72, "Co64": -1.72}, "cell's_moment_by_method_muB": {"r²SCAN+rVV10": 114.6, "rev-vdW-DF2": 106.6, "RPBE": 107.5}, "dipole_e_Å": 0.02}, {"state": "the arriving gas", "is": "a molecule of NH₃", "lengths_Å": {"H66–N65": 1.01}, "stiff_vibrations_per_cm": [1669, 1671, 3472, 3592, 3593], "bonded_neighbours_Å": {"N65": "H67 1.01, H66 1.01, H68 1.01", "H66": "N65 1.01"}, "bader_charges_e": {"N65": -1.05, "H66": 0.35}, "homo_lumo_gap_eV": {"r²SCAN+rVV10": 6.23}}, {"state": "the path's start", "is": "a minimum", "energy_eV": -0.97, "lengths_Å": {"H66–N65": 1.02, "H66–Co52": 3.14, "N65–Co64": 2.09}, "stiff_vibrations_per_cm": [1638, 1638, 3428, 3549, 3550], "bonded_neighbours_Å": {"Co52": "9 Co at 2.37 to 2.49", "Co64": "N65 2.09, 9 Co at 2.49 to 2.52", "N65": "H67 1.02, H68 1.02, H66 1.02, Co64 2.09", "H66": "N65 1.02"}, "bader_charges_e": {"Co52": -0.04, "Co64": 0.17, "N65": -1.1, "H66": 0.4, "sum over the atoms from the gas": 0.1}, "moments_muB": {"cell": 114.59, "Co52": 1.8, "Co64": 1.75, "N65": 0.0, "H66": -0.01}, "work_function_eV": 4.01, "dipole_e_Å": 0.54}, {"state": "the saddle", "is": "a saddle", "energy_eV": 0.1, "lengths_Å": {"H66–N65": 1.43, "H66–Co52": 1.65, "N65–Co64": 2.05}, "imaginary_wavenumber_per_cm": 1284, "stiff_vibrations_per_cm": [1475, 1569, 3401, 3493], "bonded_neighbours_Å": {"Co52": "H66 1.65, N65 2.12, 9 Co at 2.43 to 2.57", "Co64": "N65 2.05, 9 Co at 2.45 to 2.55", "N65": "H68 1.02, H67 1.02, Co64 2.05, Co52 2.12", "H66": "Co52 1.65"}, "bader_charges_e": {"Co52": 0.08, "Co64": 0.16, "N65": -1.14, "H66": 0.05, "sum over the atoms from the gas": -0.29}, "moments_muB": {"cell": 114.75, "Co52": 1.62, "Co64": 1.78, "N65": 0.01, "H66": -0.03}, "work_function_eV": 4.33, "dipole_e_Å": 0.38}, {"state": "the path's end", "is": "a minimum", "energy_eV": -0.94, "lengths_Å": {"H66–N65": 2.56, "H66–Co52": 1.77, "N65–Co64": 1.97}, "stiff_vibrations_per_cm": [1574, 3395, 3504], "bonded_neighbours_Å": {"Co52": "H66 1.77, N65 2.01, 9 Co at 2.45 to 2.56", "Co64": "N65 1.97, 9 Co at 2.44 to 2.56", "N65": "H67 1.02, H68 1.02, Co64 1.97, Co52 2.01", "H66": "Co53 1.67, Co49 1.75, Co52 1.77"}, "bader_charges_e": {"Co52": 0.27, "Co64": 0.19, "N65": -1.22, "H66": -0.36, "sum over the atoms from the gas": -0.82}, "moments_muB": {"cell": 114.95, "Co52": 1.74, "Co64": 1.77, "N65": 0.07, "H66": -0.01}, "work_function_eV": 4.53, "dipole_e_Å": 0.29, "other_bonds_since_the_reactants": "Co49–H66, Co52–N65 and Co53–H66 formed"}]}, "structures": {"about": "Positions in Å of the reacting groups and the atoms that hold them, with the vacuum along +z. The slab is periodic in its plane, so two bonded atoms may be printed a cell apart. The minima and saddles are r²SCAN+rVV10's.", "the path's start": "Co49 -3.69 9.26 11.97; Co52 -2.45 7.11 11.96; Co53 -1.24 9.25 11.99; Co64 -4.93 7.11 12.19; N65 -4.92 7.12 14.28; H66 -4.04 7.48 14.64; H67 -5.67 7.69 14.64; H68 -5.04 6.18 14.65", "the saddle": "Co49 -3.71 9.32 11.95; Co52 -2.45 7.09 12.07; Co53 -1.24 9.25 12.04; Co64 -4.93 7.10 12.15; N65 -3.70 7.49 13.74; H66 -2.51 8.16 13.32; H67 -4.00 8.30 14.29; H68 -3.48 6.74 14.39", "the path's end": "Co49 -3.70 9.31 11.99; Co52 -2.47 7.08 12.21; Co53 -1.22 9.25 12.00; Co64 -4.96 7.08 12.13; N65 -3.79 6.60 13.64; H66 -2.43 8.66 13.00; H67 -3.79 7.31 14.36; H68 -3.86 5.71 14.14"}, "run_times": ["search for the step's paths with the learned potential PET-OMat and D3(BJ) (68 atoms): 282 s on 16 vCPUs (AMD EPYC).", "first guesses at the step's saddles with the learned potential PET-OMat and D3(BJ) (68 atoms): 97 s on 16 vCPUs (AMD EPYC).", "searches for saddles and their ends with a learned potential, and not DFT, 3 runs (68 atoms): 6 to 46 s each on one shared H100.", "turning groups about their bonds, with no energies: 2 s on 4 vCPUs (AMD EPYC).", "relaxations with a learned potential, and not DFT, 2 runs (68 atoms): 20 to 29 s each on one shared H100.", "checks of the proposed structures with the learned potential PET-OMat and D3(BJ), 2 runs (68 atoms): 16 to 58 s each on 8 vCPUs (AMD EPYC, Intel Xeon).", "r²SCAN+rVV10 relaxation in our DFT code, with the learned potential PET-OMat choosing the steps, 6 runs (64 to 68 atoms): 469 to 958 s each on 16 vCPUs (AMD EPYC, Intel Xeon).", "r²SCAN+rVV10 single point in our DFT code, with a search for lower electronic states, 9 runs (64 to 68 atoms): 286 to 2,570 s each on 16 vCPUs (AMD EPYC, Intel Xeon, Intel Xeon Platinum 8488C).", "r²SCAN+rVV10 relaxation of a molecule in our DFT code, with the learned potential PET-MAD choosing the steps (4 atoms): 14 s on 8 vCPUs (AMD EPYC).", "r²SCAN+rVV10 single point of a molecule in our DFT code, with a search for lower electronic states (4 atoms): 14 s on 8 vCPUs (AMD EPYC).", "r²SCAN+rVV10 search for saddles and their ends in our DFT code, with the learned potential PET-OMat choosing the steps (68 atoms): 5,145 s on 16 vCPUs (AMD EPYC).", "search for the lowest product with the learned potential PET-OMat and D3(BJ) (68 atoms): 80 s on 16 vCPUs (Intel Xeon).", "rev-vdW-DF2 single point in our DFT code, with a search for lower electronic states, 2 runs (64 to 68 atoms): 160 to 248 s each on 16 vCPUs (AMD EPYC).", "RPBE single point in our DFT code, with a search for lower electronic states, 2 runs (64 to 68 atoms): 148 to 241 s each on 16 vCPUs (AMD EPYC, Intel Xeon).", "rev-vdW-DF2 single point of a molecule in our DFT code, with a search for lower electronic states (4 atoms): 11 s on 8 vCPUs (AMD EPYC).", "RPBE single point of a molecule in our DFT code, with a search for lower electronic states (4 atoms): 7 s on 8 vCPUs (AMD EPYC).", "rev-vdW-DF2 single points on 3 structures in our DFT code, with a search for lower electronic states (68 atoms): 473 s on 16 vCPUs (AMD EPYC).", "RPBE single points on 3 structures in our DFT code, with a search for lower electronic states (68 atoms): 886 s on 16 vCPUs (Intel Xeon).", "r²SCAN+rVV10 force constants by finite differences in our DFT code, 4 runs (64 to 68 atoms): 886 to 1,927 s each on 16 vCPUs (AMD EPYC).", "r²SCAN+rVV10 force constants by finite differences in our DFT code (4 atoms): 47 s on 8 vCPUs (AMD EPYC)."]}